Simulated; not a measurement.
{"formula": "Er5Pd2In4", "space_group": "Pbam", "property": "orbital make-up of the electronic states", "method": {"name": "r²SCAN, with Löwdin's projections of the states", "program": "our DFT code", "known_error": "In our tests on 61 crystals, our DFT code and VASP agreed within 0.05 eV on a centre and 1 point on a share nine times in ten, but another choice of orbitals often changes a share by 10 to 60% of itself, and typically moves a centre by 0.1 eV, or by 0.3 for an early metal's d and 0.7 for a metal's p."}, "notes": ["Our DFT code projects the states on free atoms' orbitals, made orthogonal by Löwdin's method, and our own script averages over energy, so counts and shares are approximate.", "A shell's centre is the mean energy of the middle 80% of its filled states, over all its element's atoms, and its marks are the means around their 10% and 90% points. Its count includes its share of the bonds, so a formally empty shell has one too.", "Energies are from the Fermi level, and states are counted down to −12 eV, or −17 for Er 5d, In 5s and In 5p. A shell may have gaps between its marks, so its centre is a mean and needn't be a level. Weight in a distant band can pull a mark far out, and the centre too.", "Densities of states are of both spins, and are converged to about 5%, except beside narrow peaks and in dips. Those at the Fermi level are averaged over about 0.1 eV, so beside a steep edge they take in its tail.", "The rest of the states lies in shells that aren't named, such as most elements' outer s, or in no orbital, as between the atoms. Most metals' empty p shells aren't projected on, so their neighbours' counts and shares take in part of that weight.", "The d shell of Er is wide enough to take in part of the neighbours' states, so its weight in the filled states and at the Fermi level can be too high.", "These states are calculated without spin–orbit coupling, which would split In 5p.", "The remaining notes are on the crystal's structure and ground state.", "Er is calculated as trivalent, with its 4f electrons held in the core, so their moment and levels are left out. Its PAW file is pslibrary's, regenerated with an added f projector that was set by agreement with VASP."], "structure": {"cell": {"a": 7.961, "b": 18.033, "c": 3.604}, "sites": [["Er", "2a", 0, 0, 0], ["Er", "4g", 0.1178, 0.4167, 0], ["Er", "4g", 0.2453, 0.2197, 0], ["Pd", "4h", 0.0295, 0.3045, 0.5], ["In", "4h", 0.0759, 0.8504, 0.5], ["In", "4h", 0.2089, 0.5681, 0.5]], "relaxed_in": "r²SCAN", "starting_structure": "a calculated one from the Materials Project"}, "values": {"filled_shells": {"Er 5d": {"electrons_per_atom": 2.1, "centre_eV": -2.3, "lower_mark_eV": -5.5, "upper_mark_eV": -0.4}, "Pd 4d": {"electrons_per_atom": 9.2, "centre_eV": -3.76, "lower_mark_eV": -4.4, "upper_mark_eV": -2.8}, "In 5s": {"electrons_per_atom": 1.1, "centre_eV": -5.88, "lower_mark_eV": -7.6, "upper_mark_eV": -2.6}, "In 5p": {"electrons_per_atom": 2.3, "centre_eV": -2.3, "lower_mark_eV": -5.4, "upper_mark_eV": -0.6}}, "states_at_the_fermi_level_per_eV_per_atom": 0.56, "mean_states_per_eV_per_atom_in_ranges_from_the_fermi_level": {"−1.5 to 0 eV": 0.53, "−0.3 to 0 eV": 0.44, "0 to 0.3 eV": 0.55, "0 to 1.5 eV": 0.57}, "shares_at_the_fermi_level_percent": {"Er 5d": 60, "In 5p": 23, "Pd 4d": 4, "In 5s": 2, "the rest": 11}, "states_at_the_fermi_level_per_eV_per_atom_of_its_element": {"Er 5d": 0.74, "Pd 4d": 0.11, "In 5s": 0.031, "In 5p": 0.36}}, "ground_state": {"method": "r²SCAN", "program": "our DFT code", "energy_above_hull_meV_per_atom": 0, "magnetic_order_without_4f_moments": "none"}, "notes_on_the_results": {"notes": ["Within 1.5 eV of the Fermi level the density of states, per eV and atom and averaged over about 0.1 eV, is highest (0.82) at the upper end of that range. Within 1.5 eV of the Fermi level it is lowest (0.42) at −0.20 eV."]}, "run_times": {"this_property": ["Our DFT code, r²SCAN single point with density of states (22 atoms, 150 k-points, 648-point k-mesh for the density of states): 2.2 min on 16 vCPUs (AMD EPYC)."]}}